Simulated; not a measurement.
{"formula": "Bi2Te3", "space_group": "R-3c", "property": "electric field gradients and quadrupole couplings", "method": {"name": "r²SCAN+rVV10", "program": "dft", "known_error": "In our tests on 74 crystals, 83 quadrupole couplings of various elements lay typically 10% from the measured ones, and within 25% four times in five, though small ones can be far off."}, "notes": ["The gradients are for atoms at rest. Vzz is the tensor's principal value of largest size. A coupling is the size of eQVzz/h, for the isotope's tabulated quadrupole moment Q (Stone, IAEA, INDC(NDS)-0833, 2021, and for Bi arXiv:2503.19488). The gradients are calculated with harder PAW data than usual, which can change the gradients at elements other than Bi by about a tenth.", "Spin–orbit coupling is left out, which can move the gradients at and beside Bi and Te. In our tests it moved some heavy elements' by next to nothing, and Bi's in Bi₂Se₃ by over half.", "The remaining notes are on the crystal's structure and ground state.", "The ground state's two gaps alone don't show whether spin–orbit coupling has inverted the bands.", "Without spin–orbit coupling, the gap in r²SCAN+rVV10 of a compound of Pb, Bi or Po can be far wider than the real one, as it is in PbTe and Bi₂Te₃.", "With spin–orbit coupling a gap in r²SCAN+rVV10 is usually too narrow, unless the bands are inverted, so it needn't be nearer the real one than the gap without."], "structure": {"cell": {"a": 7.856, "c": 21.165}, "sites": [["Bi", "12c", 0, 0, 0.1538], ["Te", "18e", 0.3039, 0, 0.25]], "relaxed_in": "r²SCAN+rVV10", "starting_structure": "a calculated one from the Alexandria database"}, "values": {"sites": {"Bi": {"Vzz_1e21_V_per_m2": -0.103, "asymmetry": 0.0, "Vzz_axis": "along c", "isotope": "209Bi", "quadrupole_coupling_size_MHz": 1.05, "highest_NQR_line_MHz": 0.175}, "Te": {"Vzz_1e21_V_per_m2": -25.4, "asymmetry": 0.18}}}, "ground_state": {"method": "r²SCAN+rVV10", "program": "dft", "energy_above_hull_meV_per_atom": 110, "magnetic_order": "none"}, "notes_on_the_results": {"notes": ["By Löwdin's projections, Bi's p orbital along the axis of Vzz holds 0.84 electrons, and the two across it 0.85 each on average. These counts move charge from anions to cations, so they compare only between sites with like neighbours, and to about 0.03 electron. In our tests an imbalance of under 0.2 electron followed the gradient poorly.", "The remaining notes are on the crystal's structure and ground state.", "The crystal lies 110 meV per atom above another structure of this formula, a measured one (COD 9012064) in space group R-3m."]}, "run_times": {"this_property": ["r²SCAN+rVV10 single point with electric field gradients (10 atoms, 100 k-points, 800 eV cutoff): 42 s on 4 vCPUs (AMD EPYC).", "r²SCAN+rVV10 single point (10 atoms, 100 k-points): 26 s on 4 vCPUs (AMD EPYC).", "Together these used 4.5 vCPU-minutes."]}}